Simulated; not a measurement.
{"film": "amorphous InGaZnO₄ of low density (4.75 g/cm³)", "defect": "one H in an oxygen vacancy", "series": "Single H atoms in oxygen vacancies in amorphous InGaZnO₄ of low density (4.75 g/cm³), from site to site", "method": "Plane-wave PAW DFT in our DFT code, at the one k-point (¼, ¼, ¼) and at the film's own fixed lattice. r²SCAN found the structures, with the middle of a smooth cutoff at 330 eV in the searches and then at 540 eV. HSE06, DD-PBE0 and HISS are single points at those structures, at 510 eV. DD-PBE0 has 1/ε∞ = 0.337 of exact exchange, by the film's calculated ε∞, and HISS is a double range-separated hybrid. An even number of electrons was relaxed without spin, and then tested for a lower magnetic state in r²SCAN, but in the hybrids only at saddles with a narrow gap. \"HSE06, relaxed\" is no single point, but has each structure converged again in HSE06. At each charge DFT relaxed starting structures about the site, and for a full shell that stayed there a learned potential proposed more. The lowest form at the site was taken, which needn't be the lowest in the cell. Where hops were searched, it then settled, step by step, into any lower minimum that it reaches with its electrons kept, either over less than 0.2 eV or, if that minimum is no hop away, by a way no higher than its lowest hop. Values are for the settled form unless they say otherwise. Only forms with the H on metal were searched, and a hydroxyl beside trapped electrons may lie lower. Further electrons count as the defect's if a metal within 4.2 Å of the H has a good share of them, so their trap may be a new bond beside it. Some starts at −1 moved metals or an O by 1 to 3 Å to make room for one, and how fast such a form arises is unknown. The learned potential followed up only the first round of those starts, and only where that gave a new or lower form. A formation energy has the Fermi level at the conduction edge, counts O from ½O₂ and H from ½H₂ at rest, and has Kumagai and Oba's correction for a charge's images. A level (q/q′) is the Fermi level at which those charges tie. Levels are counted from the same method's conduction edge in the perfect cell, with its atoms at rest, so a negative one is in the gap and a positive one in the band. That edge is at Γ, from a 2×2×2 mesh. Electrons that spread over more than a quarter of the atoms are the band's, and give no value. Atoms' shares and charges, lengths and harmonic wavenumbers are r²SCAN's. A free energy adds the ideal gas and three modes for each atom that comes or goes, and no other change in the film's vibrations or edges. To see whether the glass itself had relaxed, each full shell's form was undone, with any missing O put back in the best of up to 25 holes. A form one hop away wasn't, and may include such a gain. It's the end of one of the lowest few hops, and others may end lower. In, Ga and Zn count as bonded to O within 2.65, 2.35 and 2.5 Å, and to H within 2.45, 2.2 and 2.25. A bond to O is broken or made if it passes that by 0.15 Å on both sides. Coordinates are in Å from the O, the vacant site, the H or the middle of two H.", "film's_making": "The film is modelled by 8 cubic, periodic and stoichiometric cells of 168 atoms, with no surface and no hydrogen of their own. A learned potential cooled each from a melt, at 10 K/ps from 1,900 to 700 K, in a swollen box that it then released, which left it less dense, with wider voids. r²SCAN relaxed the cells to zero pressure, though a cube keeps a shear stress of about 1 GPa, and aged them: it put a vacancy (neutral, and +2) or a proton at each O, or a hydride beside each metal atom, relaxed, undid that and relaxed again, and kept any form that was over 0.04 eV lower with no O–O or metal–metal bond. A wider search can still find lower ones. A sputtered or ALD film isn't made so, and its structure may differ.", "known_errors": "At 34 sites r²SCAN's search was repeated with twice the effort and another seed. Of their 60 forms, 49 kept their energy within 0.05 eV. Seven came out lower, by up to 0.4 eV (about 30% of r²SCAN's gap), and four higher, by up to 0.75. Forms in five compositions were relaxed again in cells eight times as large, in r²SCAN at the lower cutoff and with no new search. Some bare vacancies then gave their electrons to the band, and fell by 0.4 to 1.5 eV (30% of r²SCAN's gap or more), so the small cell can hold forms that a film wouldn't. They were all three neutral ones whose filled level lay within 0.3 eV of the conduction edge, three of 13 from there to 0.7, and seven of nine at +1 within 0.6, but none of 13 deeper forms. With electrons kept at the defect, 39 levels moved by 0.05 eV (root mean square; 4% of that gap), and 81 formation energies by 0.06, but 20 others, in which more than five atoms move over 0.5 Å, by 0.18 (15%). At the same structures, 16 r²SCAN levels differed in VASP by 0.04 eV, and 40 formation energies by 0.07 (root mean squares; 3 and 5% of the gap). From each method's conduction edge, 29 levels lay on average 0.57 eV higher in r²SCAN than in the RPA with G₀W₀'s edge, and 0.40 higher in HSE06 (19 and 14% of G₀W₀'s gap). DD-PBE0's and HISS's differed from the RPA's by 2 and 5% of it (root mean squares), though their gaps are 17% wider. Those tests were made before starts that rearrange the film were added at −1. With about twice the starts, that form's energy then stayed within 0.05 eV at 11 of 16 sites, fell at two, by up to 0.7 eV (about half of r²SCAN's gap), and rose at three, by up to 0.5. In cells eight times as large, 20 forms with two electrons trapped beside one H were relaxed again too. Five of the nine whose filled level lay over r²SCAN's conduction edge or within 0.3 eV of it gave them to the band, but none of 11 deeper ones. With their electrons kept, their levels moved by 0.05 eV (root mean square; 3% of r²SCAN's gap). ", "lab_check": "We found no measured thermodynamic level or formation energy of this defect in an amorphous film, so those and their trends with composition are unchecked. In crystalline ZnO, r²SCAN makes H on an O site a shallow donor, as is observed. Five of hydrogen's harmonic wavenumbers in crystalline ZnO and In₂O₃ were 5.3% from measured ones in r²SCAN (root mean square, with the stretches' anharmonicity taken out), which just misses our bar of 5%. This defect's two were 8% low and 5% high. HSE06's gap of amorphous InGaZnO₄ is 21% under measured ones, and DD-PBE0's and HISS's are 8 to 9% over.", "cell": {"atoms": "In24 Ga24 Zn24 O96", "side_Å": 13.65, "film's_density_g/cm³": 4.75}, "site": "cell 3, site 135 (In2Ga), an O that was chosen at random, apart from its cell's others", "that_O_in_the_perfect_film": {"its_metals_(and_how_many_O_each_has)": "Ga at 1.84 Å (4 O), In at 2.06 Å (4 O), In at 2.10 Å (4 O)", "Bader_charge_e": -1.29, "electron's_potential_energy_over_the_mean_at_O_eV": -0.14, "atoms_within_3.5_Å_xyz": "O 0.00 0.00 0.00; Ga 0.32 -0.35 1.78; In -0.04 -1.60 -1.30; In 1.24 1.66 -0.33; O 2.17 -0.12 1.84; O 0.46 1.73 -2.30; O -0.59 0.85 2.80; O 1.04 -2.88 -0.08; O -0.27 -1.97 2.39; O 0.56 3.06 0.96; O -1.63 -2.82 -0.75; Zn -0.72 -3.19 0.89; O 3.19 1.23 -0.55"}, "cell's_gap_eV": {"r²SCAN": 1.5, "HSE06": 2.6, "DD-PBE0": 4.14, "HISS": 3.46, "HSE06, relaxed": 2.64}, "calculated_static_permittivity_in_the_correction": 8.0, "charges": [{"charge": "+1", "starting_structures": "28", "hydrogen_is": "H on metal", "hydrogen": [{"nearest_O_Å": 2.732, "its_metals": "Ga at 1.57 Å (3 O)", "Bader_charge_e": -0.4}], "from_the_chosen_site_Å": 0.97, "film's_change": {"furthest_move": "O by 1.83 Å", "move_over_0.5_Å": "19 O, 5 In, 8 Zn and 1 Ga", "bonds_broken": "5 In–O and 9 Zn–O", "bonds_made": "6 In–O, 1 Ga–O and 6 Zn–O"}, "atoms_within_3.5_Å_xyz": "H 0.00 0.00 0.00; Ga 0.44 -0.31 1.47; In 2.26 1.47 -0.05; O 2.30 0.00 1.47; O 1.32 1.55 -2.01; O 0.15 -2.06 2.03; O -0.27 0.82 2.77; Zn 0.04 -3.28 0.55; O 1.35 2.91 1.02", "H's_wavenumbers_cm⁻¹": [1883, 612, 575], "formation_energy_eV": {"r²SCAN": 2.5, "HSE06": 2.51, "DD-PBE0": 3.13, "HISS": 2.99, "HSE06, relaxed": 2.54}, "of_which_the_images'_correction_in_r²SCAN_eV": 0.14, "to_add_for_a_free_energy_eV": {"note": "Those two gases can't be in equilibrium together. In H₂, water sets a far lower potential for O, which wasn't calculated."}}, {"charge": "0", "starting_structures": "12, of which 2 gave electrons to the conduction band and 1 trapped their charge elsewhere in the film", "hydrogen_is": "H on metal", "hydrogen": [{"nearest_O_Å": 2.771, "its_metals": "Ga at 1.66 Å (3 O), In at 1.98 Å (3 O)", "Bader_charge_e": -0.47}], "trapped_electrons": "weren't traced to particular atoms", "from_the_chosen_site_Å": 0.21, "film's_change": {"furthest_move": "In by 1.91 Å", "move_over_0.5_Å": "1 In, 2 Zn and 4 O", "bonds_broken": "1 In–O and 1 Zn–O", "bonds_made": "1 In–O, 1 Ga–O and 1 Zn–O"}, "trapped_electrons'_Kohn–Sham_level_eV": {"HSE06": -2.1, "DD-PBE0": -3.49, "HISS": -2.73, "HSE06, relaxed": -2.11}, "formation_energy_eV": {"r²SCAN": 4.32, "HSE06": 4.16, "DD-PBE0": 4.29, "HISS": 4.54, "HSE06, relaxed": 4.15}}, {"charge": "−1", "starting_structures": "99, of which 34 gave electrons to the conduction band, 3 trapped their charge elsewhere in the film and 2 went to another place or bonding", "hydrogen_is": "H on metal", "hydrogen": [{"nearest_O_Å": 2.955, "its_metals": "In at 1.70 Å (2 O)", "Bader_charge_e": -0.27}], "trapped_electrons": {"of_the_highest_filled_level": "Ga with 3 O has 16% (and gains 0.60 e), In with 3 O has 14% (and gains 0.55 e)", "closest_of_those_metals": "Ga–In at 2.57 Å, against 3.06 in the perfect film"}, "from_the_chosen_site_Å": 2.91, "film's_change": {"furthest_move": "In by 1.51 Å", "move_over_0.5_Å": "1 In, 2 Zn and 4 O", "bonds_broken": "1 In–O and 1 Zn–O", "bonds_made": "1 In–O, 1 Ga–O and 1 Zn–O"}, "atoms_within_3.5_Å_xyz": "H 0.00 0.00 0.00; In 1.19 -1.20 -0.10; O -1.32 0.97 -2.46; Zn -2.28 1.70 -0.85; O -3.17 0.45 0.39; O 0.95 -3.12 0.52; O -1.14 3.10 -0.12; O 2.88 1.46 -0.95; O 2.63 -1.52 -1.52", "H's_wavenumbers_cm⁻¹": [1833, 415, 382], "trapped_electrons'_Kohn–Sham_level_eV": {"r²SCAN": -0.8, "HSE06": -1.52, "DD-PBE0": -2.86, "HISS": -2.11, "HSE06, relaxed": -1.49}, "formation_energy_eV": {"r²SCAN": 4.04, "HSE06": 3.59, "DD-PBE0": 3.14, "HISS": 3.7, "HSE06, relaxed": 3.56}, "of_which_the_images'_correction_in_r²SCAN_eV": 0.13, "to_add_for_a_free_energy_eV": {"note": "Those two gases can't be in equilibrium together. In H₂, water sets a far lower potential for O, which wasn't calculated."}}], "level_(+1/−1)_from_the_conduction_edge_eV": {"r²SCAN": 0.77, "HSE06": 0.54, "DD-PBE0": 0.0, "HISS": 0.35, "HSE06, relaxed": 0.51}, "stable_charge_at_the_conduction_edge,_before_any_hop": {"r²SCAN": "+1", "HSE06": "+1", "DD-PBE0": "+1", "HISS": "+1", "HSE06, relaxed": "+1"}, "those_methods_agree_on_it": true, "formation_energy_of_this_site's_vacancy_with_no_H,_before_any_settling_elsewhere,_by_charge_eV": {"+2": {"r²SCAN": 3.54, "HSE06": 3.81, "DD-PBE0": 5.21, "HISS": 4.92, "HSE06, relaxed": 3.85}, "0": {"r²SCAN": 3.65, "HSE06": 3.48, "DD-PBE0": 3.65, "HISS": 3.91, "HSE06, relaxed": 3.48}}, "energy_of_filling_it_from_H₂,_for_each_H,_with_electrons_at_the_conduction_edge_eV": {"from charge 0 to +1": {"r²SCAN": -1.15, "HSE06": -0.97, "DD-PBE0": -0.51, "HISS": -0.92, "HSE06, relaxed": -0.94}, "from charge +2 to +1": {"r²SCAN": -1.04, "HSE06": -1.3, "DD-PBE0": -2.08, "HISS": -1.93, "HSE06, relaxed": -1.31}}, "repeats": [{"method": "r²SCAN in VASP 6.6.1, with its usual PAW potentials (In_d, Ga_d, Zn, O and H), at 600 eV and at the same k-point and structures. Where a filled level lies within 0.5 eV of the conduction edge, the lower of a singlet and a triplet is taken. A charged cell's PBEsol start warns of BRMIX, as it begins from neutral atoms. The gases, the alignment, the gap and the edge are VASP's own, the last two from a run at Γ alone.", "cell's_gap_eV": 1.47, "formation_energy_by_charge_eV": {"+1": 2.52, "−1": 4.02}, "level_(+1/−1)_from_the_conduction_edge_eV": 0.75}], "notes": ["At charge +1, the film doesn't go back once the defect is undone, but in r²SCAN stays 0.17 eV over where it began."], "note_on_the_runs": "A run of rough relaxations has up to four, with the time of all and the steps of the longest.", "run_times": ["rough r²SCAN relaxations of a search, in our DFT code, 20 runs (168 atoms): 65 to 998 s each on 8 vCPUs (AMD EPYC, Intel Xeon).", "relaxations with a learned potential, and not DFT, 2 runs (168 atoms): 4 to 8 s each on one shared H100.", "rough r²SCAN relaxations of a search, in our DFT code, 61 runs (168 atoms): 209 to 4,500 s each on 4 vCPUs (AMD EPYC, AMD EPYC 9755, Intel Xeon).", "r²SCAN relaxation and single point, in our DFT code, 6 runs (168 atoms): 211 to 845 s each on 8 vCPUs (AMD EPYC, AMD EPYC 9755, Intel Xeon).", "single points in HSE06, DD-PBE0, HISS, with the search for lower states, in our DFT code, 3 runs (168 atoms): 44 to 156 s each on one H100.", "HSE06 relaxation and single point, in our DFT code, 3 runs (168 atoms): 26 to 66 s each on one H100.", "single points in HSE06, DD-PBE0, HISS, with the search for lower states, in our DFT code, 2 runs (168 atoms): 40 to 54 s each on one H200.", "HSE06 relaxation and single point, in our DFT code, 2 runs (168 atoms): 25 to 30 s each on one H200.", "r²SCAN force constants by finite differences, in our DFT code, 3 runs (168 atoms): 219 to 424 s each on 8 vCPUs (AMD EPYC, AMD EPYC 9755).", "the molecule O₂ in each method, in our DFT code (2 atoms): 75 s on one H200.", "the molecule H₂ in each method, in our DFT code (2 atoms): 55 s on one H200.", "single points in r²SCAN, HSE06, DD-PBE0, HISS, with the search for lower states, in our DFT code (168 atoms): 146 s on one H200.", "single points in HSE06, with the search for lower states, in our DFT code (168 atoms): 39 s on one H200."]}